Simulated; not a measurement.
{"formula": "Hf2ZrNi4Bi2Sb2", "space_group": "I-42m", "property": "lattice thermal conductivity", "of": {"temperature_K": 600}, "method": {"name": "the phonons' Boltzmann equation with three-phonon, four-phonon and isotope scattering, and wave-like tunnelling between branches, on forces from r²SCAN", "program": "The DFT code, phono3py 4.13 and FourPhonon 1.3, with our own scripts for the force constants", "known_error": "In our test of r²SCAN near 300 K on 44 crystals that are bonded in three dimensions, it lay typically 13% above single crystals' measured values and 50% above polycrystals', and one in ten was off by a factor of 2."}, "notes": ["Hf and Zr are ordered here on sites with like surroundings, over which a real sample may mix them at random. The conductivity is the ordered model's. Scattering by disorder is left out, so the disordered alloy's may be several times lower, above all where it mixes unlike masses.", "The conductivity is a mean over directions, for the perfect lattice as it is at 0 K, whether or not that survives to this temperature.", "The force constants were fitted to the forces in 126 randomly displaced supercells, with Born charges found by perturbation theory with r²SCAN.", "The strongest bonds set the cubic forces' share, which says little of a loosely held atom.", "The carriers' medians are weighted by the heat that each mode carries, and that of the free path needn't be the product of the other two. These medians follow whichever modes still carry the heat, so more scattering can raise them.", "Branches are counted from the lowest at each wavevector.", "The phonons' mesh has 810 wavevectors, and a listed mode's share of the heat is that of all its equivalent wavevectors together. The modes nearest Γ also stand for the longer waves that the mesh misses, so their shares, and those of the lowest frequencies, depend on the mesh.", "Tunnelling between branches is in the conductivity, and is left out of the shares of the heat and of the medians.", "Wavevectors q are in the reciprocal axes of the conventional cell.", "The vibrations are calculated without spin–orbit coupling, which can shift them with such heavy atoms.", "The remaining notes are on the crystal's structure and ground state.", "Without spin–orbit coupling, the gap in r²SCAN of a compound of Pb, Bi or Po can be far wider than the real one, as it is in PbTe and Bi₂Te₃."], "structure": {"cell": {"a": 6.101, "c": 12.155}, "sites": [["Hf", "4d", 0, 0.5, 0.25], ["Zr", "2a", 0, 0, 0], ["Ni", "8i", 0.2383, 0.2383, 0.1342], ["Bi", "4c", 0, 0.5, 0], ["Sb", "4e", 0, 0, 0.2621]], "relaxed_in": "r²SCAN", "starting_structure": "a calculated one from the Open Quantum Materials Database"}, "values": {"conductivity_W_per_m_K": 3.6, "conductivity_by_axis_W_per_m_K": {"a": 3.6, "b": 3.6, "c": 3.6}, "isotopically_pure_conductivity_W_per_m_K": 3.7, "conductivity_in_100_nm_grains_W_per_m_K": 2.4, "conductivity_by_axis_within_one_100_nm_grain_W_per_m_K": {"a": 2.4, "b": 2.4, "c": 2.4}, "frequency_below_which_heat_is_carried_in_100_nm_grains_cm-1": {"50%": 54, "90%": 135}, "percent_of_heat_by_the_lowest_three_branches_in_100_nm_grains": 65, "lattice_thermal_diffusivity_mm2_per_s": 1.8, "isochoric_heat_capacity_MJ_per_m3_K": 1.99, "heat_carriers": {"median_free_path_nm": 46, "median_speed_km_per_s": 2.3, "median_lifetime_ps": 18, "percent_of_heat_capacity_that_carries_half_the_heat": 0.79}, "frequency_below_which_heat_is_carried_cm-1": {"50%": 44, "90%": 113}, "percent_of_heat_by_frequency_cm-1": {"0 to 20": 5, "20 to 40": 39, "40 to 60": 27, "60 to 80": 6, "80 to 100": 10, "100 to 120": 4, "120 to 140": 3, "140 to 160": 3, "over 160": 3}, "percent_of_heat_by_branch": {"1": 23, "2": 25, "3": 28, "4": 2, "5": 5, "6": 2, "7 to 33": 15}, "modes_that_carry_the_most_heat": [{"branch": 3, "at": "q = (1/9, 0, 1/5)", "equivalent_wavevectors": 8, "frequency_cm-1": 36, "speed_km_per_s": 4.2, "lifetime_ps": 38, "percent_of_heat": 5.3}, {"branch": 3, "at": "q = (1/9, 0, 0)", "equivalent_wavevectors": 4, "frequency_cm-1": 28, "speed_km_per_s": 4.4, "lifetime_ps": 47, "percent_of_heat": 4.6}, {"branch": 3, "at": "q = (1/9, 1/9, 1/5)", "equivalent_wavevectors": 8, "frequency_cm-1": 44, "speed_km_per_s": 4.0, "lifetime_ps": 27, "percent_of_heat": 3.2}, {"branch": 3, "at": "q = (0, 0, 1/5)", "equivalent_wavevectors": 2, "frequency_cm-1": 25, "speed_km_per_s": 4.4, "lifetime_ps": 69, "percent_of_heat": 2.9}, {"branch": 2, "at": "q = (1/9, 0, 1/5)", "equivalent_wavevectors": 8, "frequency_cm-1": 22, "speed_km_per_s": 2.6, "lifetime_ps": 48, "percent_of_heat": 2.6}, {"branch": 3, "at": "q = (1/9, 1/9, 0)", "equivalent_wavevectors": 4, "frequency_cm-1": 38, "speed_km_per_s": 4.2, "lifetime_ps": 35, "percent_of_heat": 2.6}, {"branch": 1, "at": "q = (1/9, 0, 1/5)", "equivalent_wavevectors": 8, "frequency_cm-1": 20, "speed_km_per_s": 2.4, "lifetime_ps": 48, "percent_of_heat": 2.3}, {"branch": 1, "at": "q = (1/9, 0, 0)", "equivalent_wavevectors": 4, "frequency_cm-1": 15, "speed_km_per_s": 2.4, "lifetime_ps": 65, "percent_of_heat": 1.9}], "heat_capacity_weighted_anharmonic_linewidth_percent_of_frequency": 1.6, "cubic_forces_at_classical_thermal_displacements_percent_of_harmonic": 19, "four_phonon_percent_of_heat_carrying_phonons_scattering": 5, "tunnelling_percent_of_conductivity": 5}, "ground_state": {"method": "r²SCAN", "program": "dft", "energy_above_hull_meV_per_atom": 0, "magnetic_order": "none"}, "notes_on_the_results": {"notes": ["The conductivity would be 6% higher without four-phonon scattering, and unchanged in the relaxation-time approximation.", "Our own correction for the longest sound waves, which phono3py's mesh samples poorly, gives 12% of the conductivity.", "The grains' walls are taken to scatter every phonon. The conductivity in grains includes 0.17 W/(m K) of tunnelling, which was calculated again with the walls' scattering added to the modes' widths. The values by axis within one grain include tunnelling.", "Tunnelling isn't calculated again for the mean values without four-phonon scattering and with one isotope of each element, but is held at 0.17 W/(m K).", "By the fitted force constants, the lowest optical mode at Γ is 74 cm⁻¹, moving the atoms mostly perpendicular to c, with 83% of its kinetic energy on Bi; and the lowest mode of the waves that double the cell, at the zone-boundary point q = (0, 0, 1), is 51 cm⁻¹, moving the atoms mostly perpendicular to c, with 39% of its kinetic energy on Bi, 32% on Hf, 16% on Sb and 13% on Ni. A mode can be low because its atoms are heavy, so these shares needn't show which atom is held most loosely.", "A separate calculation of its harmonic spectrum, by frozen waves, found no imaginary mode at its own wavevectors."]}, "run_times": {"this_property": ["Drawing of randomly displaced supercells: 1 s on 4 vCPUs (AMD EPYC).", "r²SCAN single point, 102 runs: from 15 s (44 atoms, 2×2×2 k-mesh) to 51 s (55 atoms, 16 k-points) on 16 vCPUs (AMD EPYC), summing to 42 min.", "r²SCAN single point, 28 runs (33 atoms): from 35 s (9 k-points) to 57 s (12 k-points) on 4 vCPUs (AMD EPYC), summing to 21 min.", "r²SCAN DFPT permittivity and Born charges with their ground state (11 atoms, 5×5×5 k-mesh, further k-points of its own for the field's response): 44 s on 16 vCPUs (AMD EPYC).", "phono3py and FourPhonon, phonon Boltzmann transport with three-phonon scattering and randomly sampled four-phonon processes, after a fit of force constants to given forces (11 atoms, 810 three-phonon q-points): 3.4 min on 16 vCPUs (AMD EPYC).", "Together these used 14 vCPU-hours."]}}